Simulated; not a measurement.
{"formula": "CuAuZn4", "space_group": "C2/m", "property": "relaxed structure and formation energy", "method": {"name": "r²SCAN", "program": "dft", "known_error": "On alloys and other crystals with few anions or none in our tests, it missed measured formation enthalpies by 0.05 eV per atom and volumes by 1.5% on average. Its competing phases and elements may have used any of our builds. Put on one zero, their energies agreed within 0.13 meV per atom in nine of ten, but about one magnetic run in fifty ended in another state."}, "notes": ["The values with spin–orbit coupling rest on a further run, with no atom moved. All the others leave it out.", "The hull is built from a list of measured and predicted phases of these elements, in the same method. Most of those were relaxed by a learned potential and then loosely by DFT, which in a few left the potential's cell as it was.", "In our tests the cohesive energies of 22 transition metals missed by 0.4 eV per atom on average, and a compound carries its elements' errors in proportion.", "The states at the Fermi level are averaged over about 0.1 eV.", "A label such as Zn1 counts that element's sites, in the structure's order.", "The formation energy is relative to fcc Cu, fcc Au and hcp Zn.", "Our list of phases has no other structure of this formula, so none was compared."], "values": {"formation_energy_eV_per_atom": -0.109, "energy_above_hull_meV_per_atom": 52, "cohesive_energy_eV_per_atom": 2.31, "band_gap_eV": 0.0, "states_at_fermi_level_per_eV_per_atom": 0.21, "unenhanced_sommerfeld_coefficient_mJ_per_K2_per_mol_of_atoms": 0.5, "density_g_per_cm3": 10.29, "volume_Å3_per_atom": 14.04, "magnetic_order": "none", "formation_energy_with_spin_orbit_eV_per_atom": -0.118, "band_gap_with_spin_orbit_eV": 0.0, "states_at_fermi_level_with_spin_orbit_per_eV_per_atom": 0.21, "dimensions_of_bonding": 3, "is_polar": false, "nearest_neighbours_Å": {"Zn–Zn": 2.65, "Cu–Zn": 2.67, "Au–Zn": 2.68}, "neighbours": {"Cu": "10 Zn (4 at 2.67, 2 at 2.70 and 4 at 2.71 Å) and 2 Au at 2.76 Å [cuboctahedron]", "Au": "10 Zn (4 at 2.68, 4 at 2.70 and 2 at 2.77 Å) and 2 Cu at 2.76 Å [cuboctahedron]", "Zn1": "7 Zn at 2.65 to 2.82 Å, 3 Cu (1 at 2.70 and 2 at 2.71 Å) and 2 Au at 2.70 Å [cuboctahedron]", "Zn2": "2 Cu at 2.67 Å, 7 Zn at 2.68 to 2.76 Å and 3 Au (2 at 2.68 and 1 at 2.77 Å) [cuboctahedron]"}, "lowest_mixture_of_other_formulas": [{"formula": "Cu5Zn8", "space_group": "I-43m", "share_of_atoms": 0.433, "formation_energy_eV_per_atom": -0.126, "structure_is_from": "the Materials Project"}, {"formula": "AuZn3", "space_group": "Pm-3n", "share_of_atoms": 0.4, "formation_energy_eV_per_atom": -0.18, "structure_is_from": "the Materials Project"}, {"formula": "Au2Zn3", "space_group": "Cmcm", "share_of_atoms": 0.167, "formation_energy_eV_per_atom": -0.211, "structure_is_from": "Alexandria"}], "energy_above_that_mixture_meV_per_atom": 52}, "structure": {"cell": {"a": 4.635, "b": 8.229, "c": 4.614, "beta": 106.76}, "sites": [["Cu", "2a", 0, 0, 0], ["Au", "2d", 0, 0.5, 0.5], ["Zn", "4g", 0, 0.3285, 0], ["Zn", "4h", 0, 0.1632, 0.5]], "relaxed_in": "r²SCAN", "before_relaxation": {"source": "a calculated one from the Alexandria database", "space_group": "C2/m", "cell": {"a": 4.765, "b": 8.235, "c": 4.731, "beta": 107.8}, "sites": [["Cu", "2a", 0, 0, 0], ["Au", "2d", 0, 0.5, 0.5], ["Zn", "4g", 0, 0.3293, 0], ["Zn", "4h", 0, 0.1617, 0.5]]}}, "notes_on_the_results": {"notes": ["DFT reaches this structure both by itself and after a learned potential has taken the relaxation's first steps. No distortion of lower symmetry was looked for, except any that an order of spins or orbitals brings, so the crystal may be unstable against one.", "No lower state came from starting with parallel spins."]}, "run_times": {"relaxation_and_ground_state": ["The learned potential PET-MAD, first guess at the structure, which DFT may not use (6 atoms): 16 s on 4 vCPUs (AMD EPYC).", "r²SCAN single point, 6 runs (6 atoms): from 9 s (5×5×5 k-mesh, spin-polarised) to 18 s (432 k-points, spin-polarised, light settings) on 4 vCPUs (AMD EPYC), summing to 76 s.", "r²SCAN relaxation, 3 runs (6 atoms): from 10 s (8×8×8 k-mesh, 6 steps) to 18 s (432 k-points, 13 steps) on 16 vCPUs (AMD EPYC), summing to 45 s.", "r²SCAN relaxation (6 atoms, 192 k-points, 4 steps): 10 s on 4 vCPUs (AMD EPYC).", "r²SCAN single point with band energies (6 atoms, 525 k-points, bands at 654 k-points): 10 s on 16 vCPUs (AMD EPYC).", "r²SCAN single point with density of states (6 atoms, 240 k-points, 1,920-point k-mesh for the density of states): 9 s on 16 vCPUs (AMD EPYC).", "r²SCAN+SOC single point with density of states (6 atoms, 240 k-points, 1,920-point k-mesh for the density of states): 27 s on 16 vCPUs (AMD EPYC).", "Together these used 31 vCPU-minutes."]}}